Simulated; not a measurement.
{"material": "amorphous Ge₂₇S₂₈Te₂₄Se₂₁", "family": "infrared chalcogenide glasses", "design": {"base": "Ge", "second": "Te", "second_percent": 24, "third": "S", "third_percent": 28, "fourth": "Se", "fourth_percent": 21}, "nominal_atomic_percent": {"Ge": 27.0, "S": 28.0, "Se": 21.0, "Te": 24.0}, "method": "A learned potential (a NEP) cooled 6 melts of about 100 atoms (starting temperature 1200 K) at 0.7 K/ps, under 0.3 GPa, and another, PET-MAD, annealed them. r²SCAN+rVV10 then relaxed each glass's atoms and volume at 0 K. The melts were cooled under a load, which was chosen to bring six trial glasses near their measured densities. So fast a quench leaves more disorder than a real glass has, and the composition may really crystallise or unmix. VASP then calculated the cells in r²SCAN+rVV10 at one k-point, without spin. A cell counts as relaxed if no force is over 0.15 eV/Å. A learned potential proposes how the ions follow a strain or a field, and directions in which it slides are pinned. That can leave one cell's modulus a fifth too high. The moduli are Voigt's averages, an upper bound. Neighbours are counted within 0.4 Å of the sum of their covalent radii but not across four-membered rings, and their means are over the atoms. The mean bond length averages each kind of bond's median. The formation energy is from the elements' crystals and molecules, whose runs had their own cutoff and k-meshes, with no correction. The electrons' responses are plain r²SCAN's. The spectrum is of independent electrons on a finer mesh, with the empty bands raised by HSE06's shift. Tauc's line is fitted where α is 100,000 to 400,000 per cm. The index is at 1550 nm, from that spectrum alone. The index leaves out the defects' absorption, below the Tauc gap or under 0.25 eV in r²SCAN. A nearly gapless cell's index can be a fifth from the others'.", "check_against_measurements": {"summary": "Against measurements on chalcogenide films and glasses, this method's mean error, and its root-mean-square error in a change, were: density 3% low and 4% (32 cases, and 1 with no value); Young's modulus 14% low and 20% (32 cases); index 7% high and 11% (18 cases); dielectric constant κ 4% high and 24% (8 cases, and 2 with no value); Tauc gap 22% low and 29% (27 cases). Over amorphous materials of all sorts, they were 1% high and 2% for 50 bond lengths, and 1% high and 13% for 53 coordination numbers. Between like materials the Tauc gap did no better than predicting no change. There were too few cases to judge dielectric constant κ. No formation energy or thermal conductivity was compared.", "properties": {"density": {"bar": "met", "least_change_taken_as_resolved": "10%"}, "Young's modulus": {"bar": "missed, with an error in a change of 20%, against a bar of 13% and 44% for predicting no change", "least_change_taken_as_resolved": "22%"}, "refractive index": {"bar": "missed, with an error in a change of 11%, against a bar of 3.5% and 22% for predicting no change", "least_change_taken_as_resolved": "13%"}, "mean bond length": {"bar": "missed, with an error in a change of 2.7% among films, against a bar of 2% and 22% for predicting no change", "least_change_taken_as_resolved": "4%"}, "mean coordination number": {"bar": "missed, with an error in a change of 13% (15% among films), against a bar of 10% and 69% for predicting no change", "least_change_taken_as_resolved": "17%"}}, "failed": {"Tauc gap, between like materials": "an error in a change of 29%, against a bar of 9% and 24% for predicting no change"}}, "remarks": ["Tauc's line is fitted to the cells' mean r²SCAN spectrum of independent electrons, raised by that much, where α is 100,000 to 400,000 cm⁻¹."], "density_g_per_cm3": {"mean": 4.065, "standard_error": 0.036, "cells": 6}, "youngs_modulus_gpa": {"mean": 17.348, "standard_error": 0.641, "cells": 6}, "refractive_index": {"mean": 2.73, "standard_error": 0.047, "cells": 4}, "static_dielectric_constant": {"mean": 10.294, "standard_error": 0.136, "cells": 3}, "tauc_gap_ev": {"mean": 1.163, "standard_error": 0.095, "cells": 4}, "mean_coordination": {"mean": 2.567, "standard_error": 0.011, "cells": 6}, "mean_bond_length_angstrom": {"mean": 2.404, "standard_error": 0.002, "cells": 6}, "formation_energy_ev_per_atom": {"mean": -0.156, "standard_error": 0.003, "cells": 6}, "reuss_lower_bound_on_youngs_modulus_gpa": 15.219, "neighbours": {"Ge": {"Ge": {"number": 0.025, "median_distance_angstrom": 2.454}, "S": {"number": 2.012, "median_distance_angstrom": 2.243}, "Se": {"number": 1.426, "median_distance_angstrom": 2.378}, "Te": {"number": 0.494, "median_distance_angstrom": 2.607}}, "S": {"Ge": {"number": 1.94, "median_distance_angstrom": 2.243}, "Te": {"number": 0.06, "median_distance_angstrom": 2.448}}, "Se": {"Ge": {"number": 1.833, "median_distance_angstrom": 2.378}, "Te": {"number": 0.151, "median_distance_angstrom": 2.575}}, "Te": {"Ge": {"number": 0.556, "median_distance_angstrom": 2.607}, "S": {"number": 0.069, "median_distance_angstrom": 2.448}, "Se": {"number": 0.132, "median_distance_angstrom": 2.575}, "Te": {"number": 1.389, "median_distance_angstrom": 2.79}}}, "spectrum": {"note": "Near and below the gap it includes the defect states that so fast a quench leaves.", "photon_energy_ev": [0.2, 0.7, 1.2, 1.7, 2.2, 2.7, 3.2, 3.7, 4.2], "epsilon_2": [0.0, 0.027, 1.295, 1.501, 3.471, 4.993, 5.98, 6.353, 6.153]}, "notes_on_the_results": {"remarks": ["Cell 3 gave no response to a field. The electrons didn't reach self-consistency.", "HSE06's highest filled and lowest empty levels at Γ, which may be a defect's, lie 1.49, 1.17, 0.78, 0.75 eV apart in the cells. It puts the six levels on each side of the gap 0.49 eV further apart, on average, than r²SCAN does.", "The cells' own indices are 2.648, 2.735, 2.857, 2.674, and those cells' mean density is 4.041 g/cm³."]}, "run_times": ["melt and quench on a learned NEP in LAMMPS, and an anneal on PET-MAD-S 1.6, 6 runs (100 atoms): 1,032 to 1,595 s each on 4 vCPUs (AMD EPYC).", "r²SCAN+rVV10 relaxation in VASP, 6 runs (100 atoms): 429 to 2,620 s each on 16 vCPUs (AMD EPYC, Intel Xeon).", "r²SCAN response to a field in VASP, 3 runs (100 atoms): 2,627 to 3,498 s each on 16 vCPUs (AMD EPYC).", "r²SCAN+rVV10 force constants in VASP, 3 runs (100 atoms): 672 to 1,426 s each on 16 vCPUs (AMD EPYC).", "r²SCAN+rVV10 elastic constants in VASP, 6 runs (100 atoms): 1,003 to 1,670 s each on 16 vCPUs (AMD EPYC).", "HSE06 levels in VASP, 4 runs (100 atoms): 185 to 414 s each on 16 vCPUs (AMD EPYC).", "r²SCAN optical spectrum in VASP, 4 runs (100 atoms): 540 to 724 s each on 16 vCPUs (AMD EPYC).", "r²SCAN response to a field in VASP, with no result: 8,017 s on 16 vCPUs (AMD EPYC)."]}